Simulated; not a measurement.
{"formula": "LuMn2", "space_group": "Cmcm", "property": "magnetic moments under pressure", "method": {"name": "r²SCAN, from cells of slightly less and more volume with the shape and atoms relaxed, at 0 K", "program": "dft", "known_error": "In our tests of r²SCAN on three strongly magnetic metals, the net moment's fall with pressure was within 12% of the measured one in two of them, but three times too small in YFe₂, and in 29 crystals whose d ln m/d ln V was 1 or more, another meta-GGA found no magnetic order in half, and typically differed by a factor of two in the rest."}, "notes": ["r²SCAN can give V, Cr or Mn moments that are too large, or that the real metal lacks, and may then make it far too soft. In one test, on ten metals in which a third or more of the atoms were of those elements and had at least 1 μB, three bulk moduli were 24 to 43% below the measured ones, and the rest within 18%.", "The remaining notes are on the crystal's structure and ground state.", "r²SCAN can give a metal moments that are too large, or that the real one lacks, and can choose the wrong order.", "r²SCAN's large moments on Mn made several metals' volumes over 5% too large in our tests."], "caution": "The crystal's structure or ground state is in some doubt; see the notes after the results.", "structure": {"cell": {"a": 5.422, "b": 9.24, "c": 8.752}, "sites": [["Lu", "8f", 0, 0.33, 0.0635], ["Mn", "4a", 0, 0, 0], ["Mn", "4c", 0, 0.8156, 0.25], ["Mn", "8g", 0.2494, 0.0704, 0.25]], "relaxed_in": "r²SCAN", "starting_structure": "a calculated one from the Materials Project"}, "values": {"log_moment_slope_with_log_volume": 0.87, "hydrostatic_bulk_modulus_GPa": 58.5}, "ground_state": {"method": "r²SCAN", "program": "dft", "energy_above_hull_meV_per_atom": 15, "magnetic_order": "ferrimagnetic"}, "notes_on_the_results": {"notes": ["With 2% less and more volume (steps of 0.02 in ln V), and the shape and atoms relaxed, in the same magnetic order, the pressure changes by +1.21 and −1.13 GPa, which is a bulk modulus of 58.5 GPa. Each 1% of volume changes a by 0.36%, b by 0.33% and c by 0.32%.", "The integral of the spin density's size, which is 2.67 μB per atom, changes by −1.78% when squeezed and by +1.69% when stretched, so d ln m/d ln V is 0.87. The net moment changes by +0.003 and −0.005 μB per formula unit.", "The remaining notes are on the crystal's structure and ground state.", "The crystal's relaxation began in space group P6_3/mmc with 12 atoms in the primitive cell, and didn't keep that symmetry.", "The crystal lies 15 meV per atom above another structure of this formula, one built by analogy with a form of LuFe₂, in space group Fd-3m.", "Its opposed Mn moments are equal, as in an antiferromagnet, and it counts as ferrimagnetic only because no symmetry relates their sites.", "A non-collinear magnetic order, of which none was calculated, is likely to be lower."]}, "run_times": {"this_property": ["r²SCAN relaxation in a fixed cell, 6 runs (12 atoms, 500 k-points, spin-polarised): from 39 s (4 steps) to 81 s (3 steps) on 16 vCPUs, summing to 5.9 min."]}}